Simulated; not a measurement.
{"formula": "Fr3NbF8", "space_group": "I-42m", "property": "spin–orbit splittings at the band edges", "method": {"name": "r²SCAN with spin–orbit coupling", "program": "dft", "known_error": "In our tests on 11 semiconductors with no atom heavier than tellurium, r²SCAN's split-off energies were typically 5% under the measured ones (in Carrier and Wei, arXiv:cond-mat/0403409), while its gaps are usually too narrow, and its spin splittings have had only one test against measurement (Sakano et al., arXiv:1205.3005)."}, "notes": ["The bands, and so the gap, were made self-consistent with spin–orbit coupling, with no atom moved.", "Coordinates of k are in the reciprocal axes of the conventional cell.", "The remaining notes are on the crystal's structure and ground state.", "Nearly all the compounds of Fr from which the hull is built are copies of like elements' compounds, so a missing competing phase is likelier than usual.", "The gap of a halide in r²SCAN is typically 25 to 35% too narrow, by our tests."], "values": {"r²SCAN_gap_without_the_coupling_eV": 4.6, "r²SCAN_gap_with_the_coupling_eV": 4.57, "valence_top_at": "zone-boundary point k = (0, 0, 1)", "conduction_bottom_at": "zone-boundary point k = (0, 0, 1)", "valence_spin_splitting_meV": 0, "valence_spin_splitting_coefficient_α_eV_Å": "under 0.05", "conduction_spin_splitting_meV": 0, "conduction_spin_splitting_coefficient_α_eV_Å": "under 0.05"}, "structure": {"cell": {"a": 7.283, "c": 9.216}, "sites": [["Fr", "2a", 0, 0, 0], ["Fr", "4d", 0, 0.5, 0.25], ["Nb", "2b", 0, 0, 0.5], ["F", "8i", 0.1157, 0.1157, 0.3206], ["F", "8i", 0.1863, 0.1863, 0.5623]], "relaxed_in": "r²SCAN", "starting_structure": "a guess, made by putting other elements into another crystal's structure, with its cell estimated from like compounds, by learned potentials and a fit to DFT's volumes"}, "ground_state": {"method": "r²SCAN", "program": "dft", "energy_above_hull_meV_per_atom": 0, "magnetic_order": "none"}, "notes_on_the_results": {"notes": ["Without the coupling, neither edge is a threefold level that lies clear of the other bands, so no split-off energy is given.", "Spins at the valence edge: the band's two branches lie within 1 meV of each other. Near the zone-boundary point k = (0, 0, 1) they have no splitting that is linear in k, or one with a coefficient under 0.05 eV Å.", "Spins at the conduction edge: the band's two branches lie within 1 meV of each other. Near the zone-boundary point k = (0, 0, 1) they have no splitting that is linear in k, or one with a coefficient under 0.05 eV Å."]}, "run_times": {"this_property": ["r²SCAN+SOC single point with band energies (12 atoms, 75 k-points, with a search for the band edges over many further k-points): 1.7 min on 16 vCPUs (AMD EPYC)."]}}